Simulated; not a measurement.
{"formula": "CaTiIrO6", "space_group": "P-31c", "property": "effective masses", "method": {"name": "r²SCAN without spin–orbit coupling or phonons, as the bare bands' conductivity masses, averaged over each edge's carriers at 300 K", "program": "The DFT code and BoltzTraP2 26.3.1", "known_error": "We have no test on magnets or on bands as narrow as its electrons' and holes', whose masses depend strongly on the functional, and whose real carriers often hop as small polarons."}, "notes": ["A carrier's mass is the harmonic mean over directions.", "The distance to the next band is the least at one k-point, among the states within 0.1 eV of the edge.", "The masses are averaged over magnetic domains.", "Spin–orbit coupling on its heavy atoms can change the masses markedly.", "The moments are held in their order, which a real crystal may have lost at 300 K. Another order, even of nearly the same energy, can halve or double a heavy mass.", "The remaining notes are on the crystal's structure and ground state.", "With spin–orbit coupling a gap in r²SCAN is usually too narrow, so it needn't be nearer the real one than the gap without.", "The magnetic orders were compared without spin–orbit coupling, which is strong on Ir, and can change which is lowest.", "r²SCAN can choose the wrong magnetic order, or give one to a crystal that really has none."], "caution": "Some of these results are doubtful; see the notes after them.", "values": {"electron_mass_mₑ": 5.4, "electron_masses_by_direction_mₑ": {"in the ab plane": 4.4, "along c": 9.9}, "electron_density_of_states_mass_mₑ": 5.9, "effective_density_of_conduction_states_at_300_K_per_cm3": 3.6e+20, "distance_to_the_next_conduction_band_of_its_spin_eV": 0.0, "hole_mass_mₑ": 7.9, "hole_masses_by_direction_mₑ": {"in the ab plane": 7.1, "along c": 10}, "hole_density_of_states_mass_mₑ": 9.6, "effective_density_of_valence_states_at_300_K_per_cm3": 7.4e+20, "distance_to_the_next_valence_band_of_its_spin_eV": 0.0}, "structure": {"cell": {"a": 5.121, "c": 10.014}, "sites": [["Ca", "2b", 0, 0, 0], ["Ti", "2c", "1/3", "2/3", 0.25], ["Ir", "2d", "2/3", "1/3", 0.25], ["O", "12i", 0.0049, 0.3695, 0.6443]], "relaxed_in": "r²SCAN", "starting_structure": "a calculated one from the Alexandria database"}, "ground_state": {"method": "r²SCAN", "program": "dft", "energy_above_hull_meV_per_atom": 39, "magnetic_order": "antiferromagnetic", "kind_of_order_is_decided_in_this_method": false}, "notes_on_the_results": {"notes": ["The gap of these bands, 0.85 eV, is well under HSE06's, 2.00, so their edges may be other states than the real ones, or have other shapes.", "The magnetic cell is twice as large as the crystal's primitive cell. That folds the bands, so the next band can be the same one, brought from another wavevector.", "The remaining notes are on the crystal's structure and ground state.", "The magnetic order is undecided, since the states that were compared may fill their orbitals differently.", "The ground state's band edges weren't searched for again with spin–orbit coupling, so its gap with that may be too wide.", "Without a U, the gap in r²SCAN of a compound with moments on an open d shell can be several times too narrow."]}, "run_times": {"this_property": ["r²SCAN single point with band energies, 6 runs (36 atoms, 90 k-points, spin-polarised): from 27 s (bands at 12 k-points) to 2.8 min (bands at 320 k-points) on 16 vCPUs (AMD EPYC), summing to 9.7 min.", "BoltzTraP2, band interpolation and Boltzmann transport (36 atoms, 24 bands, 528 irreducible k-points): 20 s on 4 vCPUs (Intel Xeon).", "Together these used 2.6 vCPU-hours."]}}